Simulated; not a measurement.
{"formula": "MgNi2In", "space_group": "P6_3/mmc", "property": "plasma frequency and Fermi velocity", "method": {"name": "r²SCAN", "program": "The DFT code and BoltzTraP2 26.3.1", "known_error": "In our tests on 28 metals, its plasma frequencies missed the measured ones by 13% in the median and were mostly too high, most of all in the magnets Fe and FeSn, at 1.7 and 2.6 times the measured."}, "notes": ["BoltzTraP2 interpolated the bands from 6138 irreducible k-points. The sums over the Fermi surface are at 300 K, without spin–orbit coupling. The plasma frequency is Drude's, unscreened. All electrons are taken to have one mean free path λ, which isn't calculated. Correlations that make electrons heavier are left out."], "caution": "The crystal's structure or ground state is in some doubt; see the notes after the results.", "structure": {"cell": {"a": 4.281, "c": 7.57}, "sites": [["Mg", "2a", 0, 0, 0], ["Ni", "4f", "1/3", "2/3", 0.5919], ["In", "2c", "1/3", "2/3", 0.25]], "relaxed_in": "r²SCAN", "starting_structure": "a calculated one from the Open Quantum Materials Database"}, "values": {"plasma_frequency_eV": 5.67, "rms_fermi_velocity_1e5_m_per_s": 5.49, "resistivity_times_mean_free_path_1e-16_ohm_m2": 8.86, "lowest_plasma_frequency_eV": 5.18, "highest_plasma_frequency_eV": 6.54, "resistivity_times_mean_free_path_along_best_axis_1e-16_ohm_m2": 6.47, "resistivity_times_mean_free_path_along_worst_axis_1e-16_ohm_m2": 10.9}, "ground_state": {"method": "r²SCAN", "program": "dft", "energy_above_hull_meV_per_atom": 50, "magnetic_order": "none"}, "notes_on_the_results": {"notes": ["The plasma frequency is 5.18 eV in the ab plane and 6.54 along c, with a root mean square of 5.67. On their own k-mesh, these sums have 0.61 states per eV and atom at the Fermi level.", "The resistivity times λ is 10.9 × 10⁻¹⁶ Ω m² in the ab plane and 6.47 along c, with a harmonic mean of 8.86.", "The remaining notes are on the crystal's structure and ground state.", "Another structure of this formula, one from the Materials Project in space group Fm-3m, lies 34 meV per atom below the crystal."]}, "run_times": {"this_property": ["r²SCAN single point with band energies, 2 runs (8 atoms, 486 k-points): 21 s (bands at 64 k-points) and 28 s (bands at 135 k-points) on 4 vCPUs (Intel Xeon).", "r²SCAN single point with band energies, 14 runs (8 atoms, 486 k-points): from 5 s (bands at 364 k-points) to 25 s (bands at 819 k-points) on 16 vCPUs, summing to 3.2 min.", "BoltzTraP2, band interpolation and Boltzmann transport, 5 runs (8 atoms, 7 bands): from 7 s (135 irreducible k-points) to 47 s (2,288 irreducible k-points) on 4 vCPUs (AMD EPYC), summing to 82 s.", "BoltzTraP2, band interpolation and Boltzmann transport (8 atoms, 7 bands, 6,138 irreducible k-points): 3.8 min on 32 vCPUs (AMD EPYC).", "Together these used 3.0 vCPU-hours."]}}